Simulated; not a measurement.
{"step": "CHF2* → CF2* + H*", "face": "Rh(100)", "about": "Part of a network of reactions for the thermal atomic layer deposition of Rh on itself. The slab was cut from the crystal at rev-vdW-DF2's lattice (a = 3.811 Å), and is 7.6 Å thick, with its lowest 60% of atoms held. In rev-vdW-DF2 its surface energy is 14% above that of the lowest face that was tried, (111). In rev-vdW-DF2's tests of this slab with Cl, CO and an adatom, a finer k-mesh than the energies' moved an energy of adsorption by up to 0.01 eV (0.6%), a wider cell (where the site was the same) by 0.007 eV (0.4%), and more held layers by 0.02 eV (1.1%), where the percentages are of those energies' mean size.", "method": "Plane-wave PAW DFT in our DFT code. rev-vdW-DF2 made the structures and vibrations, from starts that learned potentials proposed, and r²SCAN+rVV10, optB88-vdW and RPBE are single points on those structures. optB88-vdW is close kin to rev-vdW-DF2, so their agreement shows little, and RPBE has no dispersion, so it binds large fragments too weakly. A star marks what is adsorbed. Each fragment is alone in its cell on a clean face, where a film that grows is crowded and rough. Energies are electronic, with no zero-point energy unless they say so. The slab is Rh80, with its lowest 48 atoms held, in a cell of 1.16 nm² by 22.5 Å, with a dipole correction. Its k-mesh is 2×2 shifted for structures and 3×3 for energies, which are extrapolated from a Gaussian smearing of 0.2 eV. Each energy had a search for lower electronic states. rev-vdW-DF2's also tested for a magnet, and the other methods have spin only where it found one. Wavenumbers are with the slab held still, so by the reduced mass the stretch of a bond to one of its atoms is too low, by up to about half where that atom is much the lighter. Reactants and products are each at their lowest found, and apart, from runs that aren't among those timed here. Atoms count as bonded within 1.22 times the sum of their covalent radii plus 0.1 Å, and hollows of different stacking aren't told apart.", "search": "The learned potential PET-MAD began 18 scans and 40 guesses with the bonds half made, and refined the lowest, which it also tried at 24 other places. Another learned potential climbed from 32 copies of the lowest tops. DFT tried 2 of the lowest paths, and a lower one may exist. Moves between sites and conformers are taken to be faster than the step. One calculator jumped between all these structures, which is the likely cause of any warning on its trajectory's energy.", "known_errors": ["Against 15 barriers of small molecules on Ru, Rh, Ir and NiAl, derived from measurements (three are those of functionals that match molecular beams, one of them RPBE), the mean absolute error was 0.41 eV (46% of the mean size) in rev-vdW-DF2, 0.50 (55%) in r²SCAN+rVV10, 0.35 (39%) in optB88-vdW and 0.16 (18%) in RPBE. On average rev-vdW-DF2 put the 7 from the gas 0.56 eV (77%) too low, the 5 splittings on the surface 0.29 eV (31%) too low and the 3 recombinations 0.28 eV (22%) too high. In rev-vdW-DF2, 29 differences between them of over 0.2 eV (0.87 on average) were 58% off, and 86% had the right sign. So rev-vdW-DF2 missed our pass mark (0.2 eV and 25%, with differences under 50% off and 85% right in sign). RPBE met it. Trends between faces are barely tested. No measured case had a halogen, a precursor or a large ligand, or was on Mo or a silicide.", "A random 162 steps were searched again on PET-MAD alone, about three times as hard and from another seed. In rev-vdW-DF2 its top was over 0.1 eV lower (about 14% of a typical barrier) in 24, and that much higher in 11. Only 10 of the lower ones were converged saddles that lead to the products, and those were at most 0.5 eV lower.", "As a test of the program alone, VASP made r²SCAN+rVV10 single points on the same structures for 1099 steps of smaller fragments without spin. Its barriers differed from our DFT code's by a mean 0.004 eV (0.6% of their mean size), and by at most 0.03."], "outcome": "The top is a saddle that was converged on DFT's forces, with a negative curvature along its mode. DFT relaxations from its two sides gave the structures before and after it. Those could stop at 0.05 eV/Å, so either may be a shelf and no true minimum.", "top_above_the_reactants_eV": {"rev-vdW-DF2": 0.21, "r²SCAN+rVV10": 0.17, "optB88-vdW": 0.29, "RPBE": 0.3, "range": "0.13 eV, 54% of their mean size (0.12 eV without RPBE)"}, "reaction_energy_eV": {"rev-vdW-DF2": -0.55, "r²SCAN+rVV10": -0.65, "optB88-vdW": -0.47, "RPBE": -0.43, "range": "0.22 eV, 42% of their mean size (0.18 eV without RPBE)", "signs": "agree"}, "rates": {"about": "By transition-state theory, at kT/h over the highest in free energy of the top and the two sides, with no tunnelling, diffusion or count of equivalent paths. Where two fragments meet, a constant is per site, and is to be multiplied by both coverages. The adsorbate's atoms vibrate harmonically on a rigid slab, with imaginary modes and those under 50 cm⁻¹ raised to that, which understates the entropy of what is loosely bound.", "°C": [200, 300, 400], "forward": {"rev-vdW-DF2_zero_point_change_to_the_top_eV": -0.13, "rev-vdW-DF2_prefactor_over_the_top_at_300_°C_per_s": "1.0e+12", "log10_rate_constant_per_s": {"rev-vdW-DF2": [11.1, 11.3, 11.4], "r²SCAN+rVV10": [11.6, 11.7, 11.8], "optB88-vdW": [10.2, 10.6, 10.8], "RPBE": [10.2, 10.5, 10.8], "range": [1.4, 1.2, 1.0], "range_without_RPBE": [1.4, 1.1, 1.0]}}, "backward": {"rev-vdW-DF2_zero_point_change_to_the_top_eV": 0.02, "rev-vdW-DF2_prefactor_over_the_top_at_300_°C_per_s": "4.2e+12", "log10_rate_constant_per_s": {"rev-vdW-DF2": [4.2, 5.7, 6.7], "r²SCAN+rVV10": [3.7, 5.2, 6.3], "optB88-vdW": [4.3, 5.7, 6.8], "RPBE": [4.7, 6.1, 7.1], "range": [1.0, 0.9, 0.8], "range_without_RPBE": [0.6, 0.5, 0.5]}}}, "in_rev-vdW-DF2": {"apart": {"CHF2*": "C to 1 Rh", "CF2*": "C to 2 Rh", "H*": "H to 2 Rh"}, "along_the_path": {"before": {"eV_against_the_top_on_the_structures_mesh": -0.17, "parting_C2–H3_Å": 1.1, "bonded": "C to 1 Rh"}, "top": {"eV_against_the_top_on_the_structures_mesh": 0.0, "parting_C2–H3_Å": 1.37, "bonded": "C to 2 Rh; H to 1 Rh"}, "after": {"eV_against_the_top_on_the_structures_mesh": -0.81, "parting_C2–H3_Å": 2.77, "bonded": "C to 2 Rh; H to 2 Rh"}}, "at_the_top": {"bonds_to_the_slab_Å": {"C2–Rh(s)": [2.04, 2.2], "H3–Rh(s)": [1.66]}, "own_bonds_Å": {"F1–C2": 1.37, "C2–H3": 1.37, "C2–F4": 1.37}, "bader_charge_e": -0.29, "bader_charges_e": {"F1": -0.62, "C2": 0.94, "H3": 0.01, "F4": -0.62}, "work_function_eV": {"clean": 5.37, "with_it": 5.49}, "d_band_centre_of_the_bonded_atoms_when_clean_eV": -1.69, "largest_move_of_a_slab_atom_Å": 0.14, "wavenumbers_cm-1": "243i 48 109 203 231 353 505 750 766 926 953 1841", "structure_Å": "F1 0.00 0.00 2.54; C2 -0.21 -1.09 1.73; H3 -1.58 -1.09 1.79; F4 0.00 -2.18 2.55; Rh(s) 0.98 -1.09 0.08; Rh(s) -1.72 -1.09 0.14"}}, "run_times": ["a search for a fragment's poses with the learned potential PET-MAD (84 atoms): 429 s on 16 vCPUs (Intel Xeon).", "a search for a step's saddles with the learned potential PET-MAD (84 atoms): 708 s on 16 vCPUs (Intel Xeon).", "rev-vdW-DF2 search for a saddle and its ends in our DFT code, with the learned potential PET-MAD choosing the steps (84 atoms): 862 s on 16 vCPUs (Intel Xeon).", "rev-vdW-DF2 relaxation of a slab in our DFT code (80 atoms): 67 s on 16 vCPUs (Intel Xeon).", "rev-vdW-DF2 single point on a slab in our DFT code, with a search for lower electronic states, 3 runs (80 to 84 atoms): 26 to 531 s each on 16 vCPUs (AMD EPYC, Intel Xeon).", "r²SCAN+rVV10 single point on a slab in our DFT code, with a search for lower electronic states, 2 runs (80 to 84 atoms): 213 to 309 s each on 16 vCPUs (AMD EPYC, Intel Xeon).", "optB88-vdW single point on a slab in our DFT code, with a search for lower electronic states, 2 runs (80 to 84 atoms): 98 to 173 s each on 16 vCPUs (Intel Xeon).", "RPBE single point on a slab in our DFT code, with a search for lower electronic states, 2 runs (80 to 84 atoms): 41 to 52 s each on 16 vCPUs (AMD EPYC, Intel Xeon).", "searches for saddles and their ends with a learned potential, and not DFT (84 atoms): 16 s on one shared H100.", "rev-vdW-DF2 force constants of an adsorbate by finite differences in our DFT code (84 atoms): 753 s on 16 vCPUs (Intel Xeon)."]}